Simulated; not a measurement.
{"formula": "LuAlO3", "space_group": "R-3c", "property": "elastic stiffness", "method": {"name": "r²SCAN, from the stresses under small strains with the atoms relaxed, at 0 K", "program": "dft", "known_error": "In our tests of r²SCAN on semiconductors and insulators without moments, the bulk modulus was typically 6% from the measured one (167 crystals), and the shear modulus 4%, mostly too high (57)."}, "notes": ["The remaining notes are on the crystal's structure and ground state.", "The gap in r²SCAN is typically 20 to 30% too narrow, by our tests."], "caution": "Some of these results are doubtful; see the notes after them.", "values": {"bulk_modulus_GPa": null, "shear_modulus_GPa": null, "young_modulus_GPa": null, "poisson_ratio": null, "elastically_stable": null, "elastic_constants_GPa": null, "density_g_per_cm3": 8.41}, "measured": ["Measured on LuAlO3 (perovskite, Pnma): density 8.34 g/cm³ (single crystal)."], "structure": {"cell": {"a": 5.225, "c": 12.522}, "sites": [["Lu", "6a", 0, 0, 0.25], ["Al", "6b", 0, 0, 0], ["O", "18e", 0.4168, 0, 0.25]], "relaxed_in": "r²SCAN", "starting_structure": "a calculated one from the Open Quantum Materials Database"}, "ground_state": {"method": "r²SCAN", "program": "dft", "energy_above_hull_meV_per_atom": 63, "magnetic_order": "none"}, "notes_on_the_results": {"notes": ["A strain of about 1% moves atoms by up to 0.26 Å, and that cell ends about 3 meV per atom below the relaxed crystal. So the crystal is unstable, or only a small barrier keeps it from a lower structure, and there are no reliable elastic constants. Atoms of the site O move furthest, one of them roughly along [11−1], under the strain ε₁ = −0.3%, ε₂ = −0.8%, ε₆ = −0.9% (x along a and y in the plane of a and b).", "A linear fit to the stresses all the same gives, in GPa, C₁₁ = 290, C₁₂ = 209, C₁₃ = 155, C₃₃ = 376, C₄₄ = 120, C₁₄ = 31.9 (atoms relaxed under strains of about 1%, x along a and y in the plane of a and b). Hill's mean of those gives a bulk modulus of 221 GPa and a shear modulus of 69.7 GPa. These numbers may be far off, and don't count as results.", "That fit includes the lower structure's stress, so its numbers aren't this crystal's.", "The remaining notes are on the crystal's structure and ground state.", "Another structure of this formula, one from the Materials Project in space group Pnma, lies 55 meV per atom below the crystal."]}, "run_times": {"this_property": ["r²SCAN relaxation in a fixed cell for the elastic constants, 4 runs (10 atoms, 6×6×6 k-mesh): from 12 s to 15 s (both of those: 6 steps) on 16 vCPUs (AMD EPYC), summing to 57 s."]}}